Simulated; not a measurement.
{"title": "A matched pair for the selective deposition of Mo: MoCl₅, with HexSH as the inhibitor, on W(110) and on Si₃N₄", "precursor": "MoCl₅ [molybdenum pentachloride]", "inhibitor": "HexSH [hexanethiol]", "co-reactant": "H₂ [hydrogen]", "series": ["Selective deposition: each precursor, after HexSH [hexanethiol], on two surfaces. The first is bare W(110), and the second is amorphous Si₃N₄ with 4.3 NH₂ and 4.3 NH per nm²", "Selective deposition: MoCl₅ [molybdenum pentachloride], after each inhibitor, on two surfaces. The first is bare W(110), and the second is amorphous Si₃N₄ with 4.3 NH₂ and 4.3 NH per nm²"], "method": "Plane-wave PAW DFT, on periodic slabs. Learned potentials quenched any glass and proposed the poses and paths, and r²SCAN+rVV10 refined the lowest, so it gives the structures, bond lengths and charges. The other functionals' energies are single points on those structures, with hybrids only where the slab has a gap. A lower pose or path may exist, and only a few sorts of first reaction were searched. On a layer those were up to three sorts at what is left of the surface, and one attack on the inhibitor.", "known_errors": "Such calculations failed our test of whether they predict a measured selectivity. A kinetic rule, which we fixed beforehand, turned their energies into a call of growth on one surface, on the other, or with no selectivity. It was right for 22 of 50 published cases (44%), where always saying “no selectivity” is right for 25. Of the 25 selective cases it got 6 and had 3 backwards, and it called 9 of the other 25 selective. Where all the functionals agreed it was right for 19 of 38. On 24 further cases it got 11, as does that same guess. This tests the slabs, the energies and that rule together, and says nothing of any one energy's accuracy. The simpler comparisons of rates that are given here weren't tested themselves, and neither they nor the methods' agreement should be read as a forecast of whether or where a film grows. Each surface is one small, ideal patch, which is taken to stay as it is. A rate is that of the most reactive site that was found, however scarce, so a face with few such sites can seem as reactive as one with many. Steps, grain boundaries, dirt, later reactions, the precursor's decomposition in the gas and the growth of nuclei are left out, so a ratio of first steps' rates isn't a film's selectivity. This method's transition states missed our check against measurements: r²SCAN+rVV10 put 18 of 19, mostly of small molecules on silicon and metals, lower against the gas than experiments do, and was off by 0.38 eV on average (76% of their mean size, or 3.7 decades in a rate at 250 °C), and rev-vdW-DF2 by 0.30 eV (59%). A second check judged r²SCAN+rVV10's mean errors by pass marks that we fixed beforehand. Its measurements are mostly of small molecules, and its desorptions mostly of weakly bound ones, near 200 K. The 55 free-energy barriers to desorption from metals were 22% off, mostly too high, which passes, but is no better than guessing one value for all (rev-vdW-DF2 was 30% off, mostly too low, and misses). Without Au and Ag r²SCAN+rVV10's error is 32%, which would miss. The 31 on bare oxides and graphite were 18% off, which passes (rev-vdW-DF2 was 29% off, and misses). The 20 prefactors of desorption were 1.5 decades off, mostly too high, which only just passes, but is no better than guessing one value for all. The 16 free-energy barriers to a first reaction on metals were 26% off, mostly too low, which misses (rev-vdW-DF2 was 26% off, mostly too low, and misses). The 14 free-energy barriers to a layer's decomposition on metals were 51% off, mostly too high, which misses, and is no better than guessing one value for all (rev-vdW-DF2 was 50% off, and misses). The worst was four times too high, in a perfect layer that left its fragments no free site, and 3 more layers gave no value. The 10 chances that a precursor reacts at a collision were 4.2 decades off, too high in 8, which misses, and is no better than guessing one value for all (rev-vdW-DF2 was 4.0 decades off, too high in 8, and misses). About half of those references are our estimates from the dose that saturates a face, whereas the calculation is for its best site. The 12 chances that H₂ or CH₄ reacts at a collision with a metal were 1.6 decades off, too high in 12, which passes (rev-vdW-DF2 was 1.0 decades off, too high in 10, and passes). The 43 full layers' densities were 27% off, which misses. On metals the outcome was right for 42 of 43 molecules that react on heating, and 18 of 27 that leave whole, which misses. Another 5 of its slowest cases hadn't ended. No rate was checked for a precursor of Mo, Ru or Hf, on a native oxide, or for any precursor on a layer. The Si₃N₄ slab isn't in its lowest form. The values here count from the slab as it was prepared, unless they say otherwise.", "definitions": "Energies are electronic ones, in eV, with no zero-point term. A binding energy, a top and a reaction energy count from the surface and the molecule apart, and are negative where they lie lower. A reaction's top is its highest saddle, or what stands in for one, and its products may lie higher still. Its barrier is that top above the whole molecule's bound state, as it's given. No barrier was searched between that state and the gas or a path's start, so the desorption barrier is taken as the binding's size. A reaction's values are those of the site where its path was followed, and its product may lie lower at another. A table of the fastest reaction's rates takes each method's own fastest at each temperature. But on a layer each reaction's way in from the gas was followed too, and gives the top where it's the harder step. A layer's loss counts from the intact layer, with any co-reactant apart. It's that of one of the better-held molecules, so a weaker one may go sooner, and the last ones later. A method that has no value for it is given r²SCAN+rVV10's in the fates. Those and the uptakes are a freshly dosed layer's, before any co-reactant. A star marks what is bound to the surface, and ·H a molecule or ligand that has taken up a hydrogen.", "rates": {"about": "Rates are by transition-state theory, from each named method's energies on r²SCAN+rVV10's structures, with a value for each temperature. The spread is the range of the methods' logarithms. rev-vdW-DF2 and optB88-vdW are close kin, so their agreement shows little. Gases are ideal, with their translation, rigid rotation, symmetry number and spin. Calculated vibrations are r²SCAN+rVV10's harmonic ones, of the whole molecule and of the surface's light atoms that it engages. A small imaginary one counts as real, and any under 50 cm⁻¹ is raised to that. Estimated vibrations come from a rule of ours, which turns a gas's rigid motions into soft vibrations and is fitted to calculated ones, so their prefactors are only typical ones. On 919 calculated states, most of them outside that fit, it misses the free energy's thermal part by 12% on average (about 13-fold in a rate at 280 °C), and by far more with bulky ligands, so it's shifted to match a like calculated state where there is one. Every site is taken to cover 0.2 nm², to match the calculated one, to ignore its neighbours and to trap each molecule that strikes it while it's empty. Desorption follows from that by detailed balance. “At once” marks a constant over kT/h, about 10¹³ s⁻¹, where this theory fails and no spread is given. A reaction's rate is how fast an unreacted site is converted for good, if that were its only reaction. A product can fall back until its by-product leaves, or until a further step uses it up, which is assumed to take a second. Only the time that a site spends unreacted is counted, unless a reaction's note says otherwise, so a rate can exceed that step's. A reaction with no barrier, whose product lies below the bound molecule, is taken straight from the gas, with no wait as that molecule, so its rate is an upper limit. A layer's group that leaves as a molecule counts as lost only once it's in the gas. An H atom that splits off an arriving molecule on a metal is assumed not to return. The rate includes the wait for a molecule, so it can't exceed the collisions, and methods that all reach that limit may still differ on the barrier. Tunnelling, other conformers and a weakly bound molecule's free gliding are left out, so the spread isn't the whole error. These are single steps on an ideal face, and not rates of growth.", "celsius": [250, 400, 550], "pressures_Pa": {"inhibitor": 100, "co-reactant": 100}}, "surfaces": {"W(110)": {"is": "bare W(110)", "work_function_eV": {"r²SCAN+rVV10": 4.99}}, "Si₃N₄": {"is": "amorphous Si₃N₄ with 4.3 NH₂ and 4.3 NH per nm²", "note": "This is one patch of 1.2 nm² of one glass, whose sites differ from each other and from other patches'. Its top has tetrahedra that share an edge, which may be unusually reactive.", "slab's_band_edges_from_the_vacuum_eV": {"r²SCAN+rVV10": {"highest_filled": -4.53, "lowest_empty": -0.76}, "HSE06-D3(BJ)": {"highest_filled": -5.15, "lowest_empty": -0.75}}}}, "precursor_on_the_clean_surfaces": {"W(110)": {"cell": "1.13 nm², 64 atoms before the gas, 3×3 k-points and 510 eV", "doubts": ["Some of these results are doubtful; see the notes after them."], "whole_molecule": {"held_by": "4 bonds between its Mo and the face's W and 6 bonds between its Cl and the face's W", "shortest_distances_Å": {"its Mo to the face's W": 2.74, "its Cl to the face's W": 2.42}, "its_most_stretched_bond": "Mo–Cl, by 18%", "bader_charge_of_the_bound_molecule_e": -1.73, "binding_energy_eV": {"r²SCAN+rVV10": -6.79, "rev-vdW-DF2": -6.19, "optB88-vdW": -6.05, "spread": "0.74 eV (11%)"}, "vibrations": "calculated", "desorption": {"log10_prefactor_per_second_at_400_C": 18.0, "log10_rate_constant_per_second": {"r²SCAN+rVV10": [-46.1, -31.8, -22.7], "rev-vdW-DF2": [-40.3, -27.3, -19.1], "optB88-vdW": [-39.0, -26.3, -18.2], "spread": [7.1, 5.5, 4.5]}}}, "fastest_reaction_by_r²SCAN+rVV10_at_400_C": {"equation": "MoCl₅ → MoCl₄* + Cl*", "doubts": ["Some of these results are doubtful; see the notes after them."], "sort": "scission of its Mo–Cl bond", "lengths_at_its_top_Å": {"Mo–Cl, parting": 2.69}, "bader_charge_of_the_gas's_atoms_at_its_end_e": -1.92, "vibrations": "calculated", "log10_prefactor_per_second_at_400_C": 12.5, "notes_on_the_results": {"doubts": ["By r²SCAN+rVV10 at 400 °C its product mostly falls back, so its rate rests on the assumed further step, and would be higher if that is quicker, as when its parts move apart on the metal or one of them desorbs."]}}, "notes_on_the_results": {"doubts": ["The search for poses also met a reacted state (MoCl₅ → MoCl₃* + Cl* + Cl*) at about -7.4 eV in r²SCAN+rVV10, below the bound molecule and every product on the surface that is given. No path to it is given, so the molecule may be held more firmly than these values and rates suggest."]}}, "Si₃N₄": {"cell": "1.16 nm², 105 atoms before the gas, 1×1 k-points and 510 eV", "doubts": ["Some of these results are doubtful; see the notes after them."], "whole_molecule": {"held_by": "1 bond between its Mo and the face's N and 2 hydrogen bonds between its Cl and the face's H", "shortest_distances_Å": {"its Mo to the face's N": 1.88, "its Cl to the face's H": 2.08}, "its_most_stretched_bond": "Mo–Cl, by 10%", "bader_charge_of_the_bound_molecule_e": -0.68, "binding_energy_eV": {"r²SCAN+rVV10": -2.49, "rev-vdW-DF2": -2.27, "optB88-vdW": -2.47, "HSE06-D3(BJ)": -2.83, "spread": "0.56 eV (22%)"}, "vibrations": "calculated", "desorption": {"log10_prefactor_per_second_at_400_C": 18.3, "log10_rate_constant_per_second": {"r²SCAN+rVV10": [-4.3, 0.8, 3.9], "rev-vdW-DF2": [-2.2, 2.4, 5.2], "optB88-vdW": [-4.1, 0.9, 4.1], "HSE06-D3(BJ)": [-7.5, -1.8]}}}, "fastest_reaction_by_r²SCAN+rVV10_at_400_C": {"equation": "N–H* + MoCl₅ → N–MoCl₄* + HCl", "sort": "exchange of its Cl with the face's N–H", "lengths_at_its_top_Å": {"N–H, parting": 3.25, "Mo–Cl, parting": 3.53, "Mo–N, forming": 1.92}, "vibrations": "calculated", "log10_prefactor_per_second_at_400_C": 12.4, "notes_on_the_results": {"doubts": ["At its path's end the HCl has given its proton to another atom, so its desorption energy includes its forming again."]}}, "other_reactions": [{"equation": "MoCl₅ → MoCl₅*, with new covalent bonds", "notes_on_the_results": {"doubts": ["At 400 °C its product mostly falls back."]}}], "notes_on_the_results": {"doubts": ["One of the face's protons moved to, or well towards, another atom under the bound molecule. The binding includes that, and no barrier to it was searched for."]}}}, "inhibitor_on_the_clean_surfaces": {"W(110)": {"cell": "1.13 nm², 64 atoms before the gas, 3×3 k-points and 510 eV", "whole_molecule": {"held_by": "2 bonds between its S and the face's W", "shortest_distances_Å": {"its S to the face's W": 2.42}, "bader_charge_of_the_bound_molecule_e": -0.26, "binding_energy_eV": {"r²SCAN+rVV10": -2.35, "rev-vdW-DF2": -2.02, "optB88-vdW": -2.01, "spread": "0.34 eV (14%)"}, "vibrations": "calculated", "desorption": {"log10_prefactor_per_second_at_400_C": 18.7, "log10_rate_constant_per_second": {"r²SCAN+rVV10": [-3.1, 1.8, 4.9], "rev-vdW-DF2": [0.1, 4.3, 6.9], "optB88-vdW": [0.2, 4.3, 6.9], "spread": [3.3, 2.5, 2.0]}}}, "fastest_reaction_by_r²SCAN+rVV10_at_400_C": {"equation": "HexSH → C₆H₁₃S* + H*, by S–H scission", "doubts": ["Some of these results are doubtful; see the notes after them."], "sort": "scission of its S–H bond", "bader_charge_of_the_gas's_atoms_at_its_end_e": -1.13, "vibrations": "calculated", "notes_on_the_results": {"doubts": ["No barrier was found on the path to its product, so its rate is an upper limit."]}}, "other_reactions": [{"equation": "HexSH → C₆H₁₃S* + H*, by C–H scission", "doubts": ["Some of these results are doubtful; see the notes after them."], "notes_on_the_results": {"doubts": ["Its reaction energy is that of a lower form of the product, to which no way was calculated."]}}]}, "Si₃N₄": {"cell": "1.16 nm², 105 atoms before the gas, 1×1 k-points and 510 eV", "whole_molecule": {"held_by": "1 hydrogen bond between its H and the face's N and 1 hydrogen bond between its S and the face's H", "shortest_distances_Å": {"its H to the face's N": 2.12, "its S to the face's H": 2.48}, "bader_charge_of_the_bound_molecule_e": -0.03, "binding_energy_eV": {"r²SCAN+rVV10": -0.86, "rev-vdW-DF2": -0.8, "optB88-vdW": -1.03, "HSE06-D3(BJ)": -1.02, "ωB97M-V": -0.9, "spread": "0.23 eV (27%)"}, "vibrations": "calculated", "desorption": {"log10_prefactor_per_second_at_400_C": 17.6, "log10_rate_constant_per_second": {"r²SCAN+rVV10": [10.5, 12.1, 13.1], "rev-vdW-DF2": [11.1, 12.5, "at once"], "optB88-vdW": [8.9, 10.9, 12.1], "HSE06-D3(BJ)": [9.0, 11.0, 12.1], "ωB97M-V": [10.1, 11.8, 12.8], "spread": [2.2, null]}}}, "fastest_reaction_by_r²SCAN+rVV10_at_400_C": {"equation": "NH₂* + HexSH → C₆H₁₃S* + NH₃", "sort": "condensation of its S–H with the face's N–H group", "lengths_at_its_top_Å": {"S–H, parting": 2.35, "H–N, forming": 1.02, "Si–S, forming": 2.83}, "reaction_energy_with_the_by_product_in_the_gas_eV": {"r²SCAN+rVV10": -0.37, "rev-vdW-DF2": -0.38, "optB88-vdW": -0.53, "HSE06-D3(BJ)": -0.55}, "desorption_barrier_of_the_by_product_eV": {"r²SCAN+rVV10": 0.55, "rev-vdW-DF2": 0.52, "optB88-vdW": 0.58, "HSE06-D3(BJ)": 0.56, "ωB97M-V": 0.54, "spread": "0.06 eV (11%)"}, "vibrations": "calculated", "log10_prefactor_per_second_at_400_C": 11.4}, "other_reactions": [{"equation": "HexSH → C₆H₁₃S* + H*, by S–H scission, opening one of the face's Si–N bonds", "notes_on_the_results": {"doubts": ["At 400 °C its product mostly falls back."]}}]}}, "inhibitor_layers": {"W(110)": {"form": "a layer of C₆H₁₃S from HexSH, held by S–W bonds (HexSH → C₆H₁₃S* + ½ H₂)", "molecules_in_the_cell": 9, "molecules_per_nm2": 6.1, "height_Å": 10.6, "bonds_to_the_face": {"S–W": {"for_each_molecule": 2.9, "mean_Å": 2.48}}, "share_of_the_face_hidden_from_above": 0.99, "widest_opening_from_above_Å": 0.3, "widest_opening_with_one_missing_Å": 3.1, "energy_of_adding_the_first_eV": {"r²SCAN+rVV10": -3.06, "rev-vdW-DF2": -2.76, "optB88-vdW": -2.78, "spread": "0.30 eV (10%)"}, "loss_by_heat": {"equation": "C₆H₁₃S* → C₆H₁₃* + S*", "doubts": ["Some of these results are doubtful; see the notes after them."], "vibrations": "calculated and estimated", "notes_on_the_results": {"doubts": ["By r²SCAN+rVV10 at 400 °C its product mostly falls back, so its rate of crossing is an upper limit on its decomposing by this path.", "In C₆H₁₃S* → C₆H₁₃* + S* nothing was followed to the gas. Its products lie where the path ended, which may be far above their lowest places. So the molecule may decompose nearly as fast as it crosses that top.", "The layer is crowded, in that its weakest molecule gains 0.6 eV less than a lone one in r²SCAN+rVV10. Any one molecule's loss can relieve that, so a fast loss may only thin the layer."]}}}, "Si₃N₄": {"form": "a layer of C₆H₁₃S and H from HexSH, held by S–Si bonds, in which each molecule has opened one of the face's own bonds (HexSH → C₆H₁₃S* + H*)", "doubts": ["Some of these results are doubtful; see the notes after them."], "molecules_in_the_cell": 3, "molecules_per_nm2": 2.6, "height_Å": 6.6, "bonds_to_the_face": {"S–Si": {"for_each_molecule": 1.0, "mean_Å": 2.17}}, "share_of_the_face_hidden_from_above": 0.83, "widest_opening_from_above_Å": 3.3, "widest_opening_with_one_missing_Å": 3.1, "face's_protons_left_in_the_cell": {"N–H": 18}, "energy_of_adding_the_first_eV": {"r²SCAN+rVV10": -1.61, "rev-vdW-DF2": -1.46, "optB88-vdW": -1.68, "HSE06-D3(BJ)": -1.76, "ωB97M-V": -1.62, "spread": "0.30 eV (19%)"}, "notes_on_the_results": {"doubts": ["By r²SCAN+rVV10 this form wouldn't be taken up in 100 s at 100 Pa and then stay for a second, between 100 and 300 °C, so the layer may not form.", "Its first molecule's energy is -1.61 eV in r²SCAN+rVV10, where the separate calculation of its reactions on the clean face gave -0.88, at another site or in another pose or cell."]}}}, "precursor_on_a_full_layer": {"W(110)": {"note": "These take the layer as given, though r²SCAN+rVV10 doesn't show it to stay at 250 or 400 or 550 °C.", "cell": "1.48 nm², with 264 atoms in the slab and its layer, 2×2 k-points and a cutoff of 510 eV", "doubts": ["Some of these results are doubtful; see the notes after them."], "whole_molecule": {"held_by": "the charge that it has traded with the surface, with no bond or hydrogen bond, going by distances", "shortest_distances_Å": {"its Cl to an inhibitor's H": 2.78}, "height_of_its_Mo_above_the_undisturbed_layer's_highest_heavy_atom_Å": 3.5, "bader_charge_of_the_bound_molecule_e": -0.56, "binding_energy_eV": {"r²SCAN+rVV10": -1.41, "rev-vdW-DF2": -1.1, "optB88-vdW": -1.28, "spread": "0.31 eV (22%)"}, "vibrations": "estimated", "desorption": {"log10_prefactor_per_second_at_400_C": 16.8, "log10_rate_constant_per_second": {"r²SCAN+rVV10": [4.6, 7.4, 9.1], "rev-vdW-DF2": [7.6, 9.7, 11.0], "optB88-vdW": [5.9, 8.4, 9.9], "spread": [3.0, 2.3]}}}, "notes_on_the_results": {"doubts": ["The bound precursor is partly or wholly an ion, with no bond to the face or the layer. Such ions repel, so this binding holds only for about one to a cell, and doesn't show that they would fill the sites. No hybrid checked that transfer of charge, which semilocal functionals tend to overstate."]}}, "Si₃N₄": "It wasn't calculated, since this layer isn't shown to stay at any of these temperatures, by any of the methods."}, "precursor_on_a_layer_with_one_molecule_missing": {"W(110)": {"note": "These take the layer as given, though r²SCAN+rVV10 doesn't show it to stay at 250 or 400 or 550 °C.", "cell": "1.48 nm², with 244 atoms in the slab and its layer, 2×2 k-points and a cutoff of 510 eV", "doubts": ["Some of these results are doubtful; see the notes after them."], "not_searched": ["The products of scission of its Mo–Cl bond didn't keep their bonds as DFT relaxed them."], "whole_molecule": {"held_by": "the charge that it has traded with the surface, with no bond or hydrogen bond, going by distances", "shortest_distances_Å": {"its Cl to an inhibitor's H": 2.78}, "bader_charge_of_the_bound_molecule_e": -0.66, "binding_energy_eV": {"r²SCAN+rVV10": -1.81, "rev-vdW-DF2": -1.51, "optB88-vdW": -1.8, "spread": "0.30 eV (17%)"}, "vibrations": "estimated", "desorption": {"log10_prefactor_per_second_at_400_C": 16.8, "log10_rate_constant_per_second": {"r²SCAN+rVV10": [0.8, 4.4, 6.6], "rev-vdW-DF2": [3.6, 6.6, 8.5], "optB88-vdW": [0.9, 4.4, 6.7], "spread": [2.8, 2.2]}}}, "note_on_the_rates": "They take the molecule to wait as the bound ion, whose coverage isn't known. An empty site's rate, which is an upper limit, has a log10 of 3.3 at 400 °C in r²SCAN+rVV10.", "notes_on_the_results": {"doubts": ["The whole precursor binds more strongly once it has entered between the inhibitors, which is listed as a reaction.", "The bound precursor is partly or wholly an ion, with no bond to the face or the layer. Such ions repel, so this binding holds only for about one to a cell, and doesn't show that they would fill the sites. No hybrid checked that transfer of charge, which semilocal functionals tend to overstate.", "The search met a form of the layer that lies 0.29 eV below the one that it was given, and its energies count from that."]}}, "Si₃N₄": "It wasn't calculated, since this layer isn't shown to stay at any of these temperatures, by any of the methods."}, "comparison": {"about": "These are calculated steps on ideal slabs, and no forecast of whether or where a film grows, even where the methods agree. A rule that we built on such steps called 22 of 50 published cases of selective deposition rightly (44%), where always saying “no selectivity” gets 25. What follows comes from the same states as the rates above. The precursor's uptake is how often an empty site gains it for at least a second. Where the bound molecule stays that long, every collision is assumed to count, less any that a calculated saddle before that state turns back. Otherwise it's the collisions times the chance of its likeliest reaction that leaves its central atom there. It has a range where a product can fall back or carry that atom off, or where the whole molecule, if it ignored its neighbours, would fill most sites but leaves within a second, as the further step that uses that state up takes a second or no time. Where r²SCAN+rVV10 has a by-product leave within that second, its calculated exit is the further step, and gives no range. By our own criterion the inhibitor stays where a lone molecule takes the layer's form within 100 s at 100 Pa, and then can't return to the gas within a second. A form that loses an H to a metal, or an acidic one to a bare metallic nitride's N or a metal's adsorbed O (whose hop to the metal is assumed), stays instead unless it's over 0.2 eV uphill in free energy, with that H adsorbed or gone as H₂ at 0.1 Pa, and always where we lack the H's energy. The layer is then taken to be complete, unless heat removes one of its molecules, or takes one over the top of a scission on a metal (other than a β hydrogen's), within a second, which may only thin it, and the precursor then has no rate. Nor has it where a form that wouldn't last crosses such a top, or loses one of two fragments other than H, sooner than it returns to the gas. Otherwise, where no form stays the surface is taken to be clean, though a few molecules may still break there, and where only another form does, whose layer wasn't calculated, the precursor has no rate. A layer is full by our own cut-off on what a further molecule gains, and a missing molecule's site is as it was before the inhibitor came. Further bonds, cross-links and reactions of a molecule's leftover ligands are left out, and only a few sorts of loss were searched. A form that has given off a by-product is assumed not to return, though on a hydroxylated oxide it might, by taking a neighbouring OH's proton.", "the_inhibitor's_fate": {"W(110)": {"r²SCAN+rVV10": ["thins or decomposes", "thins or decomposes", "thins or decomposes"], "rev-vdW-DF2": ["thins or decomposes", "thins or decomposes", "thins or decomposes"], "optB88-vdW": ["thins or decomposes", "thins or decomposes", "thins or decomposes"]}, "Si₃N₄": {"r²SCAN+rVV10": ["has no known fate (its layer's energies and a lone molecule's disagree)", "doesn't stay", "doesn't stay"], "rev-vdW-DF2": ["has no known fate (its layer's energies and a lone molecule's disagree)", "doesn't stay", "doesn't stay"], "optB88-vdW": ["has no known fate (its layer's energies and a lone molecule's disagree)", "stays in another form", "stays in another form"], "HSE06-D3(BJ)": ["has no known fate (its layer's energies and a lone molecule's disagree)", "stays in another form", "stays in another form"], "ωB97M-V": ["doesn't stay by the paths that were found", "doesn't stay", "doesn't stay"]}}, "log10_of_the_precursor's_uptake_on_W(110)_over_that_on_Si₃N₄": {"without the inhibitor": {"r²SCAN+rVV10": [0.0, 0.1, 0.5], "rev-vdW-DF2": [0.0, 0.5, "0.4 to 1.4"], "optB88-vdW": [0.0, 0.0]}}, "at_400_C": {"without the inhibitor": "By r²SCAN+rVV10, on W(110) the precursor binds by 6.8 eV and stays, and is assumed to be taken up at every collision, which is an upper limit, as any barrier on its way in is left out. On Si₃N₄ the precursor is taken up by reacting (N–H* + MoCl₅ → N–MoCl₄* + HCl), at about 10^4 s⁻¹. On Si₃N₄ that uptake is an empty site's, but most sites hold the whole molecule, and so react at about 10^2 s⁻¹. Its calculated uptake is within tenfold on the two by all 3 methods. It's over 1 s⁻¹ on both by all 3 methods."}}, "run_times": {"about": "Measured hours of all the calculations that this pair draws on, most of which other records share. A card is a GPU.", "programs": ["dft", "dft", "PET-MAD-S 1.6.0", "simple-dftd3 1.7"], "r²SCAN+rVV10": {"core_hours": 1416.1}, "rev-vdW-DF2": {"core_hours": 185.53}, "optB88-vdW": {"core_hours": 175.61}, "HSE06-D3(BJ)": {"core_hours": 1.6, "card_hours": 0.13}, "ωB97M-V": {"core_hours": 3.02, "card_hours": 0.11}, "searches, and other runs": {"core_hours": 721.76, "card_hours": 0.23}}}